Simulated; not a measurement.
{"formula": "YPt4Au8", "space_group": "I4/mmm", "property": "optical response and colour of a metal", "method": {"name": "r²SCAN", "program": "dft", "known_error": "In our tests on 21 metals, its reflectance near 633 nm missed the measured one by 4 percentage points in the median, but by 19 to 28 in copper, TiN and AuAl₂, and in an earlier test by 38 in VN."}, "notes": ["The spectrum is that of independent particles, without local fields or spin–orbit coupling. The free electrons' damping isn't calculated, but taken as 0.1 eV. The transitions between bands are smeared by 0.1 eV, and their lifetimes, which would smooth peaks and dips, are left out.", "A reflectance is a flat surface's at normal incidence, and the colour is that of its mirror reflection in daylight. They and ε are means over polarisations. The film is free-standing and has that mean ε, and the sunlight is AM1.5G. The sphere is far smaller than the wavelength, and a value for a range is a mean over photon energy.", "r²SCAN puts the filled d bands of Au too high, so any transitions from them begin too low, in a true metal by some tenths of an eV.", "The lowest plasmon is taken as the first energy at which ε₁ rises through zero with an ε₂ under 2, or under 5 if that zero is sharp."], "structure": {"cell": {"a": 9.176, "c": 5.686}, "sites": [["Y", "2a", 0, 0, 0], ["Pt", "8f", 0.25, 0.25, 0.25], ["Au", "8i", 0.3259, 0, 0], ["Au", "8j", 0.2813, 0.5, 0]], "relaxed_in": "r²SCAN", "starting_structure": "a guess, made by putting other elements into a known structure and scaling its cell"}, "values": {"unscreened_plasma_energy_of_free_electrons_eV": 4.4, "least_unscreened_plasma_energy_over_polarisations_eV": 3.9, "polarisation_of_plasmon_and_onset": "across c", "lowest_plasmon_eV": null, "interband_onset_eV": null, "reflectance_percent": {"450 nm": 54, "550 nm": 55, "633 nm": 57, "650 nm": 58}, "permittivity_at_633_nm": {"ε1": -3.4, "ε2": 20}, "interband_ε2": {"0.5 eV": 72, "0.75 eV": 58, "1 eV": 36, "1.25 eV": 26, "1.5 eV": 20, "2 eV": 19, "3 eV": 11, "5 eV": 6.0}, "plasmonic_quality_−ε1/ε2_at_633_nm": 0.17, "colour_CIELAB": {"L*": 79, "a*": 1, "b*": 3, "C*": 3}, "sunlight_absorbed_by_an_opaque_piece_percent": 38, "daylight_through_a_10_nm_film_percent": 25, "width_of_hyperbolic_range_eV": 0.0, "absorption_of_a_small_sphere_in_water_um2_per_um3": {"400 to 700 nm": 18, "700 to 1350 nm": 5.5}, "mean_interband_ε2_from_800_to_2500_nm": 41}, "ground_state": {"method": "r²SCAN", "program": "dft", "energy_above_hull_meV_per_atom": 112, "magnetic_order": "none"}, "notes_on_the_results": {"notes": ["The free electrons' plasma energy is 4.40 eV (4.6 across c and 3.9 along c). The plasmon is given for light polarised across c, where the crystal conducts best. That polarisation's ε₁ first rises through zero at 6.03 eV, but with an ε₂ of 4.8 that is too damped to count as a plasmon. With such a loss a zero counts only if its width is under a fifth of its energy, and this one's width is more than that energy. That polarisation has no plasmon up to 24 eV.", "For light polarised across c, the ε₂ of the transitions between bands is already over 1 at 0.3 eV, the lowest energy that is looked at, so no onset is given.", "At 633 nm, depending on the polarisation, it reflects 56% across c and 60% along c, a contrast of 4 points.", "The absorption of a small sphere of it in water has no strong, clear peak between 0.5 and 5 eV, but rises to 74 μm² per μm³ by 5 eV. The sphere's plasmon needs ε₁ near −3.5 and a small ε₂.", "From 6.03 eV to 7.39 eV, ε₁ is negative for one polarisation and positive for another, and that is the widest of several such stretches. But to count as hyperbolic it has to be larger in size than ε₂ in both, and no such range is 0.05 eV wide. Within that stretch it comes nearest at 7.04 eV, where ε is 0.53 + 4.5i across c and −0.49 + 3.8i along c."]}, "run_times": {"this_property": ["r²SCAN single point with independent-particle optics (13 atoms, 256 k-points, 128-point k-mesh for the optics, 214 bands, k·p interpolation between the k-points): 3.5 min on 4 vCPUs (Intel Xeon)."]}}